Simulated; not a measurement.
{"formula": "C9H18F3O3STe2", "space_group": "P-1", "property": "Bader charges", "method": {"name": "r²SCAN+rVV10, with Bader's analysis of the density", "program": "our DFT code", "known_error": "In our tests on over 100 crystals, our DFT code's and VASP's mean charges of an element differed by 0.01 e in the median, and by about 0.3 e at most, in perchlorates, where our DFT code's match a calculation with all the electrons."}, "notes": ["Sites are numbered by element in the order of the structure's list, and are given only where an element's atoms differ by 0.05 e or more.", "A Bader charge is not an oxidation state: in a salt it's usually smaller, and in an alloy it also counts how the atoms share the space.", "Our own script averages the atoms' charges, and gives any maximum of the density on a bond between two like atoms of a non-metal or metalloid to those atoms.", "The values leave out spin–orbit coupling."], "caution": "The crystal's structure or ground state is in some doubt; see the notes after the results.", "values": {"mean_charges_e": {"C": 0.14, "H": 0.03, "O": -1.4, "Te": 0.52, "S": 3.51, "F": -0.68}, "charges_of_unlike_sites_e": {"C1": 1.8, "C2": -0.03, "C3": -0.02, "C4": -0.02, "C5": -0.32, "C6": 0.08, "C7": 0.09, "C8": -0.32, "C9": -0.02, "H1": 0.01, "H2": 0.01, "H3": 0.03, "H4": 0.0, "H5": 0.02, "H6": 0.0, "H7": 0.01, "H8": 0.03, "H9": 0.08, "H10": 0.09, "H11": 0.01, "H12": 0.02, "H13": -0.01, "H14": 0.06, "H15": -0.01, "H16": 0.08, "H17": 0.01, "H18": 0.0}, "mean_basin_volumes_Å3": {"C": 8.5, "H": 6.7, "O": 18.6, "Te": 31.8, "S": 4.9, "F": 15.1}}, "structure": {"cell": {"a": 7.878, "b": 9.47, "c": 10.647, "alpha": 84.9, "beta": 88.17, "gamma": 69.09}, "sites": [["C", "2i", 0.0046, 0.3231, 0.3785], ["C", "2i", 0.203, 0.0385, 0.8884], ["C", "2i", 0.2533, 0.8941, 0.3191], ["C", "2i", 0.3068, 0.0361, 0.6643], ["C", "2i", 0.3608, 0.6157, 0.278], ["C", "2i", 0.3647, 0.978, 0.8009], ["C", "2i", 0.4101, 0.7423, 0.3272], ["C", "2i", 0.4466, 0.8051, 0.8079], ["C", "2i", 0.4743, 0.6953, 0.4637], ["H", "2i", 0.0987, 0.991, 0.8707], ["H", "2i", 0.1348, 0.8839, 0.37], ["H", "2i", 0.1431, 0.1618, 0.8722], ["H", "2i", 0.2117, 0.9375, 0.2219], ["H", "2i", 0.2076, 0.9898, 0.6338], ["H", "2i", 0.2404, 0.0115, 0.9879], ["H", "2i", 0.2906, 0.9796, 0.3618], ["H", "2i", 0.2441, 0.1597, 0.6559], ["H", "2i", 0.2442, 0.6003, 0.3271], ["H", "2i", 0.3468, 0.7544, 0.7879], ["H", "2i", 0.3656, 0.6807, 0.5235], ["H", "2i", 0.4089, 0.4102, 0.529], ["H", "2i", 0.4224, 1.0034, 0.5999], ["H", "2i", 0.4381, 0.2342, 0.2562], ["H", "2i", 0.4705, 1.0209, 0.8258], ["H", "2i", 0.4757, 0.5089, 0.2833], ["H", "2i", 0.4863, 0.217, 0.4998], ["H", "2i", 0.475, 0.2466, 0.7285], ["O", "2i", -0.004, 0.5547, 0.2241], ["O", "2i", 0.0902, 0.3036, 0.1419], ["O", "2i", 0.2285, 0.5641, 0.8028], ["Te", "2i", 0.2687, 0.6567, 0.0839], ["Te", "2i", 0.4334, 0.3008, 0.0111], ["S", "2i", 0.0387, 0.585, 0.7834], ["F", "2i", 0.0329, 0.8049, 0.6116], ["F", "2i", 0.0979, 0.5861, 0.5375], ["F", "2i", 0.1793, 0.2873, 0.4098]], "relaxed_in": "r²SCAN+rVV10", "starting_structure": "a measured one from the Crystallography Open Database"}, "ground_state": {"method": "r²SCAN+rVV10", "program": "our DFT code", "energy_above_hull_meV_per_atom": 188, "magnetic_order": "none"}, "notes_on_the_results": {"notes": ["The remaining notes are on the crystal's structure and ground state.", "Its volume ends 5% smaller than in the measured structure from which it began. The calculation leaves out thermal and zero-point expansion.", "In our tests on crystals of molecules, so narrow a gap in r²SCAN+rVV10 was typically 25 to 40% narrower than HSE06's, which may itself be too narrow."]}, "run_times": {"this_property": ["Our DFT code, r²SCAN+rVV10 single point with Bader charges (72 atoms, 60 k-points): 77 s on 16 vCPUs (Intel Xeon)."]}}